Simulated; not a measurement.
{"formula": "Cu2FeGeS4", "space_group": "I-42m", "property": "surface energy and band edges", "of": {"face": "(1 1 2)", "terminations": ["4 S, with Cu2FeGe at 0.76 Å beneath it as cut", "Cu2FeGe, with 4 S at 0.76 Å beneath it as cut"]}, "method": {"name": "r²SCAN on a slab", "program": "dft"}, "notes": ["The cut breaks 4.1 Cu–S (2.28 Å), 2.1 Fe–S (2.32 Å) and 2.1 Ge–S (2.26 Å) bonds per nm², for the two new faces together.", "The slab's two sides differ, so its energy and stress are their means, and any pair of numbers is in the order of the terminations.", "The slab is bare and stoichiometric. A learned potential (PET-OMat) chose its cut.", "The remaining notes are on the crystal's structure and ground state.", "r²SCAN can choose the wrong magnetic order, or give one to a crystal that really has none."], "caution": "Some of these results are doubtful; see the notes after them.", "values": {"mean_surface_energy_J_per_m2": null, "ionisation_energy_eV": null, "electron_affinity_eV": null}, "structure": {"cell": {"a": 5.313, "c": 10.437}, "sites": [["Cu", "4d", 0, 0.5, 0.25], ["Fe", "2a", 0, 0, 0], ["Ge", "2b", 0, 0, 0.5], ["S", "8i", 0.2452, 0.2452, 0.3741]], "relaxed_in": "r²SCAN", "starting_structure": "a measured one from the Crystallography Open Database", "slab": {"atoms": 96, "thickness_A": 18.3, "surface_cell": {"a": 9.89, "b": 9.89, "gamma": 81.1}}}, "ground_state": {"method": "r²SCAN", "program": "dft", "energy_above_hull_meV_per_atom": 0, "magnetic_order": "antiferromagnetic"}, "notes_on_the_results": {"notes": ["As cut, the slab has an electric field inside, from a polar cut or from charge that passes between its sides, and it wasn't relaxed. Another termination of this face needn't have one. Such a field tilts a slab's levels, and makes its energy depend on its thickness. So its figures are unreliable, and none is given as a value.", "The remaining notes are on the crystal's structure and ground state.", "Without a U, the gap in r²SCAN of a compound with moments on an open d shell can be several times too narrow."], "on_the_method": {"known_error": "None applies, since it gives no value."}}, "run_times": {"this_property": ["The learned potential PET-OMat, first guess at the structure, which DFT may not use (16 atoms): 10 s on 4 vCPUs (AMD EPYC).", "The learned potential PET-OMat, screening and relaxations of candidate slabs, 5 runs: from 37 s (at most 96 atoms, 1 face) to 3.5 min (at most 96 atoms, 12 faces) on 16 vCPUs, summing to 7.2 min.", "r²SCAN single point, 16 runs (spin-polarised): from 26 s (16 atoms, 126 k-points) to 11 min (96 atoms, 55 k-points, cell with vacuum) on 16 vCPUs (AMD EPYC), summing to 50 min.", "r²SCAN single point, 3 runs (spin-polarised, cell with vacuum): from 7.4 min (96 atoms, 36 k-points) to 7.6 min (80 atoms, 45 k-points) on 32 vCPUs (AMD EPYC), summing to 22 min.", "r²SCAN relaxation in a fixed cell, 7 runs (spin-polarised, cell with vacuum): from 44 s (32 atoms, 15 k-points, 4 steps) to 7.9 min (80 atoms, 18 k-points, 4 steps) on 16 vCPUs (AMD EPYC), summing to 23 min.", "r²SCAN relaxation in a fixed cell (96 atoms, 28 k-points, spin-polarised, cell with vacuum, 5 steps): 5.5 min on 32 vCPUs (AMD EPYC).", "r²SCAN single point with band energies, 2 runs (spin-polarised): 13 s (16 atoms, 64 k-points, bands at 1 k-point) and 2.4 min (48 atoms, 18 k-points, bands at 18 k-points, cell with vacuum) on 16 vCPUs (AMD EPYC).", "r²SCAN single point with band energies (16 atoms, 30 k-points, bands at 1 k-point, spin-polarised): 21 s on 4 vCPUs (AMD EPYC).", "r²SCAN single point with band energies (80 atoms, 45 k-points, bands at 17 k-points, spin-polarised, cell with vacuum): 7.5 min on 32 vCPUs (AMD EPYC).", "HSE06 single point with band energies (16 atoms, 30 k-points, bands at 4 k-points, spin-polarised): 94 s on 16 vCPUs (AMD EPYC).", "HSE06 single point (32 atoms, 8 k-points, spin-polarised, cell with vacuum): 94 min on 16 vCPUs (AMD EPYC).", "HSE06 single point, unfinished, 2 runs (8 k-points, spin-polarised, cell with vacuum): 5.0 h (48 atoms) and 7.5 h (64 atoms) on 32 vCPUs (AMD EPYC).", "Together these used 467 vCPU-hours.", "These runs were for 4 cuts of its faces together."]}}